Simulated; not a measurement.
{"formula": "SnSe2", "space_group": "P-3m1", "property": "point defect", "of": {"defect": "Ni on Sn's site"}, "method": {"name": "HSE06 supercell at one k-point, with the atoms held where r²SCAN+rVV10 left them after a search in PBEsol, and corrected for its size", "program": "VASP 6.6.1, with our DFT code for the band gap and the permittivities, and pydefect 0.10.1 for the correction", "known_error": "Twelve levels of V to Ni in five semiconductors, none an oxide or halide, lay 0.2 eV too near the valence band on average and up to 0.75."}, "notes": ["Charges from +2 to −4 were calculated, in a supercell of 54 atoms whose images lie 11.5 Å apart. There, at one mean-value k-point, away from Γ, VASP relaxed 26 defect structures with PBEsol, and then, with r²SCAN+rVV10, the best at each charge that the defect held. A relaxation stops, often at its first step in the second functional, once it is predicted to gain under 4 meV more in the first or 8 meV in the second, and that gain is counted. One that runs out of steps may have up to 50 meV left. The size correction (after Kumagai and Oba) uses a static permittivity of 8 to 21 by axis.", "Only the nearest neighbours are listed, so longer bonds may be left out."], "caution": "Some of these results are doubtful; see the notes after them.", "structure": {"cell": {"a": 3.825, "c": 6.232}, "sites": [["Sn", "1a", 0, 0, 0], ["Se", "2d", "1/3", "2/3", 0.2529]], "relaxed_in": "r²SCAN+rVV10", "starting_structure": "a measured one from the Crystallography Open Database"}, "values": {"host_band_gap_eV": 1.3, "stable_charges": [2, 0, -1], "further_charges_may_be_stable": true, "transition_levels": [{"charges": "+2/0", "above_valence_band_eV": 0.26, "below_conduction_band_eV": 1.04}, {"charges": "0/-1", "above_valence_band_eV": 0.95, "below_conduction_band_eV": 0.35}]}, "ground_state": {"method": "r²SCAN+rVV10", "program": "our DFT code", "energy_above_hull_meV_per_atom": 0, "magnetic_order": "none"}, "notes_on_the_results": {"notes": ["VASP then ran HSE06 on four of the defect's structures and on the perfect cell, with the atoms held. Those are the states that were stable in r²SCAN or might become so, and the hybrid hasn't tested any other charge. The valence-band top is the perfect cell's highest level, moved by r²SCAN's step from its k-point to the true top, and the gap of 1.3 eV is HSE06's by our DFT code. These values leave out spin–orbit coupling, which narrows the ground state's gap by 0.03 eV.", "As the Fermi level rises through the gap, the defect's charge goes from +2 to 0, then −1. (+2/0) lies 0.26 eV above the valence-band top and 1.04 eV below the conduction-band bottom. It takes more than one electron at once, but there the charge +1 lies 0.08 eV higher, so near that a negative U isn't shown. (0/−1) lies 0.95 eV above the valence-band top and 0.35 eV below the conduction-band bottom.", "Counting from the valence-band top, the study from r²SCAN+rVV10's energies, in the same gap, has (+2/+1) at 0.16 eV; (+1/0) at 0.21 eV; (0/−1) at 1.16 eV.", "At a charge of −1, with one unpaired electron and 78% of the atoms' spin on one Ni, it has 6 Se at 2.44 to 2.60 Å, where Sn had 6 Se at 2.71 Å. At a charge of 0, it has 6 Se at 2.45 to 2.48 Å, where Sn had 6 Se at 2.71 Å. At a charge of +2, it has 6 Se at 2.41 to 2.51 Å, where Sn had 6 Se at 2.71 Å, and 2 Se atoms have moved 0.7 to 0.9 Å off their sites.", "Where Ni has a partly filled d or f shell, its levels are less sure, since its structures and spins are r²SCAN's, and a hybrid too can misplace such a shell. That near the valence-band top, and at so high a charge, (+2/0) may not lie in the gap at all, given the error of the correction for the cell's size.", "The remaining notes are on the crystal's structure and ground state.", "At its size, the gap in r²SCAN+rVV10 is typically 20 to 40% too narrow, by our tests, and can be under half the real one."]}, "run_times": {"this_property": ["Our DFT code, r²SCAN single point, 2 runs (3 atoms): 4 s (144 k-points) and 5 s (576 k-points) on 4 vCPUs (AMD EPYC).", "Our DFT code, r²SCAN single point with band energies, 4 runs (3 atoms): from 4 s (320 k-points, bands at 36 k-points) to 6 s (320 k-points, bands at 192 k-points) on 4 vCPUs (AMD EPYC), summing to 19 s.", "Our DFT code, HSE06 single point with band energies (3 atoms, 240 k-points, bands at 5 k-points): 42 s on 16 vCPUs (AMD EPYC).", "Our DFT code, r²SCAN DFPT Γ-point phonons, permittivity and Born charges with their ground state (3 atoms, 320 k-points, 320-point k-mesh for the density and further k-points of its own for the field's response): 48 s on 4 vCPUs (AMD EPYC).", "pydefect, finite-size charge corrections, 30 runs: 2 to 3 s each on 4 vCPUs (AMD EPYC), summing to 69 s.", "Its runs, timed or not, include those on the perfect crystal, and the semilocal search for the defect's structures."]}}